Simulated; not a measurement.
{"formula": "KLiNpBr6", "space_group": "P-31c", "property": "magnetic ground state among collinear orders", "method": {"name": "r²SCAN+rVV10", "program": "dft", "known_error": "On compounds of Ce, Yb and the actinides in our tests, it told rightly whether a magnet has a net moment or is an antiferromagnet in 29 of 41, and gave moments to 30 of 43 that have no magnetic order."}, "notes": ["The moments are spins alone, and a site's is that within a sphere whose radius is about 0.4 of its atom's shortest bond.", "The values with spin–orbit coupling rest on a further run, with no atom moved and the spins started along c. All the others leave it out. A small change in an actinide's spin doesn't show that the coupling matters little.", "A partly filled 5f shell has several states in r²SCAN, and a calculation can end in one that is up to 0.1 eV per atom above the lowest, with another gap and another ranking of the magnetic orders.", "The moments on neptunium are the spins alone, without the orbital moment, which opposes the spin and is usually as large or larger. The real moments on neptunium, and their order, may be quite different, or they may vanish.", "r²SCAN puts the filled 5f levels of neptunium too high and the empty ones too low, so the real gap may be much wider than r²SCAN's, as it was by 1.5 to 2 eV in our tests of three dioxides.", "With spin–orbit coupling a gap in r²SCAN+rVV10 is usually too narrow, so it needn't be nearer the real one than the gap without."], "caution": "Some of these results are doubtful; see the notes after them.", "values": {"magnetic_order": "antiferromagnetic", "kind_of_order_is_decided_in_this_method": false, "net_moment_μB_per_formula_unit": 0.0, "site_moments_μB": {"Np": [2.97, -2.97]}, "with_spin_orbit": {"sizes_of_spin_moments_μB": {"Np": 2.82}}, "without_it_on_the_same_k_points": {"sizes_of_spin_moments_μB": {"Np": 2.97}}, "list_of_orders": [{"order": "the ground state's order (spins opposed in 2/3 of the Np–Np pairs at 7.09 Å and half at 8.05 Å)", "energy_meV_per_magnetic_atom": -184}, {"order": "spins opposed in 2/3 of the Np–Np pairs at 7.09 Å and 1/3 at 8.05 Å", "energy_meV_per_magnetic_atom": -19.1}, {"order": "spins opposed in 2/3 of the Np–Np pairs at 7.09 Å and 2/3 at 8.05 Å", "energy_meV_per_magnetic_atom": -19.1}, {"order": "parallel spins", "energy_meV_per_magnetic_atom": 0}]}, "structure": {"cell": {"a": 7.083, "c": 13.866}, "sites": [["K", "2b", 0, 0, 0], ["Li", "2c", "1/3", "2/3", 0.25], ["Np", "2d", "2/3", "1/3", 0.25], ["Br", "12i", -0.0029, 0.3661, 0.6355]], "relaxed_in": "r²SCAN+rVV10", "starting_structure": "a calculated one from the Alexandria database"}, "ground_state": {"method": "r²SCAN+rVV10", "program": "dft", "energy_above_hull_meV_per_atom": 23}, "notes_on_the_results": {"notes": ["By their coarse meshes of k-points, the list's energies can be several meV off.", "The magnetic order is undecided, since the states that were compared may fill their orbitals differently. The values are for the one that ends lowest. Spins are opposed in 2/3 of the Np–Np pairs at 7.08 Å and in half at 8.05 Å. The spins form (101) layers 0.9 to 4.7 Å apart, two up and two down. With its spins parallel, the net moment is 3.00 μB per formula unit, which counts the spin outside the spheres too.", "This is the lowest state found from eight collinear starts. The list's distances and energies, per Np, are from rougher runs with fewer k-points, on the structure relaxed from parallel spins. With the two compared states relaxed and with the full k-points, this state lies 183 meV per Np below parallel spins. The list leaves out further states, from 0.0 up.", "The starting structure's symmetry leaves electrons in a partly filled degenerate level, which this order's lower symmetry splits. Parallel spins weren't found with it split alike, so the difference between the two isn't a coupling of spins alone.", "Spin–orbit coupling, which the search of orders leaves out, splits an f shell's levels by itself, so the real crystal may gain nothing by distorting.", "The ground state's band edges weren't searched for again with spin–orbit coupling, so its gap with that may be too wide."]}}